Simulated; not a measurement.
{"series": "Ions by the loss of X from Se(OMe)X, in the gas", "what_changes": "the ligand X", "about": "These values are gathered from the members' own records, and the series may have further members that aren't given here. A pair of members is compared in the methods that have both. The methods disagree on it if two put it in opposite orders, each by more than any stated margin, and it's otherwise too close to tell if one is within that margin. Signs are counted likewise. A percentage is null where the mean size is within the margin. Agreement between methods doesn't show that they're right.", "quantities": [{"quantity": "the threshold at 0 K of dissociative attachment, with the electron on what is lost, in eV", "methods_and_checks": ["A threshold is the least energy that an electron has to bring for the parts at rest, with no barrier or resonance calculated, and a negative one means that the step gives out energy. Single points in PySCF, in a triple-zeta basis with diffuse functions (quadruple zeta for CCSD(T)), on ωB97X-D3(BJ) structures, with a shared spin–orbit shift and, unless the value is vertical, zero-point energy. A member may never have been made. Each ion has the lowest form that any start reached. Other isomers weren't searched for, and may lie lower. Thresholds of attachment aren't checked against measurements."], "members": [{"member": "e⁻ + SeH(OMe) → Se(OMe) + H⁻ (X = H)", "ωB97M-V": 2.16, "PBE0-D3(BJ)": 2.29, "r²SCAN-D4": 2.21, "B2GP-PLYP-D3(BJ)": 2.34, "CCSD(T)": 2.25}, {"member": "e⁻ + SeCl(OMe) → Se(OMe) + Cl⁻ (X = Cl)", "ωB97M-V": -0.95, "PBE0-D3(BJ)": -0.83, "r²SCAN-D4": -0.88, "B2GP-PLYP-D3(BJ)": -0.94, "CCSD(T)": -0.9}, {"member": "e⁻ + Se(OH)(OMe) → Se(OMe) + OH⁻ (X = OH, hydroxo)", "ωB97M-V": 1.14, "PBE0-D3(BJ)": 1.21, "r²SCAN-D4": 1.17, "B2GP-PLYP-D3(BJ)": 1.07, "CCSD(T)": 1.12}, {"member": "e⁻ + Se(OMe)2 → Se(OMe) + OCH3⁻ (X = OMe, methoxo)", "ωB97M-V": 0.9, "PBE0-D3(BJ)": 0.9, "r²SCAN-D4": 0.85, "B2GP-PLYP-D3(BJ)": 0.9, "CCSD(T)": 0.96}], "agreement": {"margin": 0.05, "all methods": {"on_each_member's_sign": {"agree": 4, "disagree": 0}, "on_each_pair's_order": {"agree": 6, "disagree": 0}}, "PBE0-D3(BJ) against ωB97M-V": {"on_each_member's_sign": {"agree": 4, "disagree": 0}, "on_each_pair's_order": {"agree": 6, "disagree": 0}, "mean_difference": 0.08, "mean_absolute_difference_as_percent_of_the_mean_size": 6.2, "mean_absolute_difference_in_changes_between_members_as_percent_of_their_mean_size": 4.6}, "r²SCAN-D4 against ωB97M-V": {"on_each_member's_sign": {"agree": 4, "disagree": 0}, "on_each_pair's_order": {"agree": 6, "disagree": 0}, "mean_difference": 0.025, "mean_absolute_difference_as_percent_of_the_mean_size": 3.9, "mean_absolute_difference_in_changes_between_members_as_percent_of_their_mean_size": 4.0}, "B2GP-PLYP-D3(BJ) against ωB97M-V": {"on_each_member's_sign": {"agree": 4, "disagree": 0}, "on_each_pair's_order": {"agree": 6, "disagree": 0}, "mean_difference": 0.03, "mean_absolute_difference_as_percent_of_the_mean_size": 5.0, "mean_absolute_difference_in_changes_between_members_as_percent_of_their_mean_size": 7.9}, "CCSD(T) against ωB97M-V": {"on_each_member's_sign": {"agree": 4, "disagree": 0}, "on_each_pair's_order": {"agree": 6, "disagree": 0}, "mean_difference": 0.045, "mean_absolute_difference_as_percent_of_the_mean_size": 4.3, "mean_absolute_difference_in_changes_between_members_as_percent_of_their_mean_size": 3.6}}}, {"quantity": "the threshold at 0 K of dissociative ionisation, in eV", "methods_and_checks": ["A threshold is the least energy that an electron has to bring for the parts at rest, with no barrier or resonance calculated, and a negative one means that the step gives out energy. Single points in PySCF, in a triple-zeta basis with diffuse functions (quadruple zeta for CCSD(T)), on ωB97X-D3(BJ) structures, with a shared spin–orbit shift and, unless the value is vertical, zero-point energy. A member may never have been made. Each ion has the lowest form that any start reached. Other isomers weren't searched for, and may lie lower. The check that follows covers only the members that are marked as within it. On 16 measured thresholds of dissociative ionisation (of halomethanes, three hydrides and three carbonyls), ωB97M-V is off by a mean of 0.25 eV (2.1%), which passes the limit of 3% that was set beforehand, as do its trends."], "members": [{"member": "e⁻ + SeH(OMe) → Se(OMe)⁺ + H + 2 e⁻ (X = H)", "ωB97M-V": 11.66, "PBE0-D3(BJ)": 11.56, "r²SCAN-D4": 11.54, "B2GP-PLYP-D3(BJ)": 11.5, "CCSD(T)": 11.71}, {"member": "e⁻ + SeCl(OMe) → Se(OMe)⁺ + Cl + 2 e⁻ (X = Cl)", "ωB97M-V": 11.37, "PBE0-D3(BJ)": 11.38, "r²SCAN-D4": 11.34, "B2GP-PLYP-D3(BJ)": 11.22, "CCSD(T)": 11.36}, {"member": "e⁻ + Se(OH)(OMe) → Se(OMe)⁺ + OH + 2 e⁻ (X = OH, hydroxo)", "ωB97M-V": 11.58, "PBE0-D3(BJ)": 11.49, "r²SCAN-D4": 11.43, "B2GP-PLYP-D3(BJ)": 11.45, "CCSD(T)": 11.64}, {"member": "e⁻ + Se(OMe)2 → Se(OMe)⁺ + OCH3 + 2 e⁻ (X = OMe, methoxo)", "ωB97M-V": 11.1, "PBE0-D3(BJ)": 10.96, "r²SCAN-D4": 10.89, "B2GP-PLYP-D3(BJ)": 11.05, "CCSD(T)": 11.25}], "agreement": {"margin": 0.05, "all methods": {"on_each_member's_sign": {"agree": 4, "disagree": 0}, "on_each_pair's_order": {"agree": 5, "disagree": 0, "too_close_to_tell": 1}}, "PBE0-D3(BJ) against ωB97M-V": {"on_each_member's_sign": {"agree": 4, "disagree": 0}, "on_each_pair's_order": {"agree": 6, "disagree": 0}, "mean_difference": -0.08, "mean_absolute_difference_as_percent_of_the_mean_size": 0.7, "mean_absolute_difference_in_changes_between_members_as_percent_of_their_mean_size": 24.3}, "r²SCAN-D4 against ωB97M-V": {"on_each_member's_sign": {"agree": 4, "disagree": 0}, "on_each_pair's_order": {"agree": 6, "disagree": 0}, "mean_difference": -0.127, "mean_absolute_difference_as_percent_of_the_mean_size": 1.1, "mean_absolute_difference_in_changes_between_members_as_percent_of_their_mean_size": 30.2}, "B2GP-PLYP-D3(BJ) against ωB97M-V": {"on_each_member's_sign": {"agree": 4, "disagree": 0}, "on_each_pair's_order": {"agree": 5, "disagree": 0, "too_close_to_tell": 1}, "mean_difference": -0.122, "mean_absolute_difference_as_percent_of_the_mean_size": 1.1, "mean_absolute_difference_in_changes_between_members_as_percent_of_their_mean_size": 18.5}, "CCSD(T) against ωB97M-V": {"on_each_member's_sign": {"agree": 4, "disagree": 0}, "on_each_pair's_order": {"agree": 6, "disagree": 0}, "mean_difference": 0.0625, "mean_absolute_difference_as_percent_of_the_mean_size": 0.6, "mean_absolute_difference_in_changes_between_members_as_percent_of_their_mean_size": 25.9}}}, {"quantity": "the threshold at 0 K of dissociative attachment, with the electron on what remains, in eV", "methods_and_checks": ["A threshold is the least energy that an electron has to bring for the parts at rest, with no barrier or resonance calculated, and a negative one means that the step gives out energy. Single points in PySCF, in a triple-zeta basis with diffuse functions (quadruple zeta for CCSD(T)), on ωB97X-D3(BJ) structures, with a shared spin–orbit shift and, unless the value is vertical, zero-point energy. A member may never have been made. Each ion has the lowest form that any start reached. Other isomers weren't searched for, and may lie lower. Thresholds of attachment aren't checked against measurements."], "members": [{"member": "e⁻ + SeH(OMe) → Se(OMe)⁻ + H (X = H)", "ωB97M-V": 1.12, "PBE0-D3(BJ)": 1.11, "r²SCAN-D4": 1.12, "B2GP-PLYP-D3(BJ)": 1.08, "CCSD(T)": 1.12}, {"member": "e⁻ + SeCl(OMe) → Se(OMe)⁻ + Cl (X = Cl)", "ωB97M-V": 0.83, "PBE0-D3(BJ)": 0.92, "r²SCAN-D4": 0.93, "B2GP-PLYP-D3(BJ)": 0.79, "CCSD(T)": 0.77}, {"member": "e⁻ + Se(OH)(OMe) → Se(OMe)⁻ + OH (X = OH, hydroxo)", "ωB97M-V": 1.03, "PBE0-D3(BJ)": 1.03, "r²SCAN-D4": 1.02, "B2GP-PLYP-D3(BJ)": 1.03, "CCSD(T)": 1.05}, {"member": "e⁻ + Se(OMe)2 → Se(OMe)⁻ + OCH3 (X = OMe, methoxo)", "ωB97M-V": 0.55, "PBE0-D3(BJ)": 0.51, "r²SCAN-D4": 0.48, "B2GP-PLYP-D3(BJ)": 0.63, "CCSD(T)": 0.65}], "agreement": {"margin": 0.05, "all methods": {"on_each_member's_sign": {"agree": 4, "disagree": 0}, "on_each_pair's_order": {"agree": 5, "disagree": 0, "too_close_to_tell": 1}}, "PBE0-D3(BJ) against ωB97M-V": {"on_each_member's_sign": {"agree": 4, "disagree": 0}, "on_each_pair's_order": {"agree": 6, "disagree": 0}, "mean_difference": 0.01, "mean_absolute_difference_as_percent_of_the_mean_size": 4.0, "mean_absolute_difference_in_changes_between_members_as_percent_of_their_mean_size": 20.9}, "r²SCAN-D4 against ωB97M-V": {"on_each_member's_sign": {"agree": 4, "disagree": 0}, "on_each_pair's_order": {"agree": 6, "disagree": 0}, "mean_difference": 0.005, "mean_absolute_difference_as_percent_of_the_mean_size": 5.1, "mean_absolute_difference_in_changes_between_members_as_percent_of_their_mean_size": 27.2}, "B2GP-PLYP-D3(BJ) against ωB97M-V": {"on_each_member's_sign": {"agree": 4, "disagree": 0}, "on_each_pair's_order": {"agree": 5, "disagree": 0, "too_close_to_tell": 1}, "mean_difference": 0.0, "mean_absolute_difference_as_percent_of_the_mean_size": 4.5, "mean_absolute_difference_in_changes_between_members_as_percent_of_their_mean_size": 20.9}, "CCSD(T) against ωB97M-V": {"on_each_member's_sign": {"agree": 4, "disagree": 0}, "on_each_pair's_order": {"agree": 6, "disagree": 0}, "mean_difference": 0.015, "mean_absolute_difference_as_percent_of_the_mean_size": 5.1, "mean_absolute_difference_in_changes_between_members_as_percent_of_their_mean_size": 26.2}}}]}